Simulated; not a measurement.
{"formula": "In2Si2O7", "space_group": "C2/m", "property": "band gap's change with temperature", "method": {"name": "the non-adiabatic theory of Allen, Heine and Cardona, with r²SCAN's electrons and harmonic phonons from displaced atoms in a supercell, and a learned potential's thermal expansion", "program": "VASP 6.6.1, with our DFT code for the Born charges, the electronic permittivity and the expansion's effect on the gap; UPET 0.3.1 for the learned potentials; phonopy 4.13.0 to test the phonons; and our own scripts for the force constants, the longest polar waves, Fröhlich's estimate and the expansion", "known_error": "In our tests on tetrahedral group IV, III–V and II–VI semiconductors, 12 slopes near 300 K were typically 12% off measurement, mostly too gentle, and 15 zero-point shifts 40% off (most against the values in Miglio et al., arXiv:2011.12765), mostly too large in size, but other crystals may err far more: in LiH the method missed nearly all of the gap's measured fall from 0 to 300 K."}, "notes": ["Each shift, and each change of the cell, is from the static crystal, whose atoms are at rest. A band edge's shift is positive upward in energy. The edges' wave vectors are the ground state's, and a real or warm crystal may order its valleys otherwise. Excitons, spin–orbit coupling and the phonons' anharmonicity are left out.", "The thermal expansion is by the quasi-harmonic approximation to first order, in the learned potential PET-OMAD, on a structure that the potential relaxed and DFT didn't. Its strains are put on the cell that is given, and DFT gives their effect on the gap.", "Such potentials' expansions are typically 10 to 20% off measurement, and sometimes far more, and they often err on which axis expands more.", "The phonons were calculated in one supercell, of 88 atoms and with one wave vector for its electrons, and interpolated to a mesh of 14×14×16, with a correction for longer polar waves.", "A broadening of the levels by 20 meV leaves the polar phonons' part of the slope unsure by about 20%, and usually too steep.", "Fröhlich's binding, αħω, is what the field of the polar phonons alone would give a carrier at its band edge, and is only for comparison. Its mass is the square of the mean of √m over directions and over the edge's bands, a polar phonon's energy from the edge.", "The gap at 300 K is the ground state's gap plus the shift, so it has that gap's error.", "The remaining notes are on the crystal's structure and ground state.", "The gap in r²SCAN is typically 20 to 30% too narrow, by our tests."], "caution": "Some of these results are doubtful; see the notes after them.", "values": {"slope_at_300_K_meV_per_K": -1.11, "zero_point_shift_meV": -698, "shift_at_300_K_meV": -887, "change_from_0_to_300_K_meV": -189, "band_gap_at_300_K_in_r²SCAN_eV": 2.74, "by_vibrations_at_a_fixed_lattice": {"slope_at_300_K_meV_per_K": -1.05, "zero_point_shift_meV": -643, "shift_at_300_K_meV": -824}, "by_thermal_expansion": {"slope_at_300_K_meV_per_K": -0.07, "zero_point_shift_meV": -55, "shift_at_300_K_meV": -62}, "valence_edge_at_a_fixed_lattice": {"at": "Γ", "slope_at_300_K_meV_per_K": 0.75, "zero_point_shift_meV": 474, "shift_at_300_K_meV": 606}, "conduction_edge_at_a_fixed_lattice": {"at": "Γ", "slope_at_300_K_meV_per_K": -0.29, "zero_point_shift_meV": -169, "shift_at_300_K_meV": -219}, "frohlich_coupling": {"hole": 6.9, "electron": 1.8}, "frohlich_binding_meV": {"hole": 463, "electron": 120}, "frohlich_mass_m_e": {"hole": 5.8, "electron": 0.38}, "mean_electronic_permittivity": 3.2, "mean_static_permittivity": 8.6, "mean_polar_phonon_meV": 67, "mean_phonon_meV": 57, "rms_displacement_along_one_axis_pm": {"O": {"0 K": 5.6, "300 K": 8.6}, "Si": {"0 K": 3.9, "300 K": 6.1}, "In": {"0 K": 3.3, "300 K": 6.5}}, "volume_change_in_a_learned_potential_percent": {"0 K": 0.68, "300 K": 0.8}, "axes_change_at_300_K_in_a_learned_potential_percent": {"a": 0.24, "b": 0.28, "c": 0.31}}, "structure": {"cell": {"a": 6.65, "b": 8.634, "c": 4.711, "beta": 102.82}, "sites": [["In", "4g", 0, 0.3078, 0], ["Si", "4i", 0.2201, 0, 0.4101], ["O", "2c", 0, 0, 0.5], ["O", "4i", 0.3897, 0, 0.7171], ["O", "8j", 0.2349, 0.1558, 0.2186]], "relaxed_in": "r²SCAN", "starting_structure": "a measured one from the Crystallography Open Database"}, "ground_state": {"method": "r²SCAN", "program": "our DFT code", "energy_above_hull_meV_per_atom": 0, "band_gap_eV": 3.63, "magnetic_order": "none"}, "notes_on_the_results": {"notes": ["A second learned potential, PET-MAD, gives its own expansion, likewise of a structure that it relaxed, which moves the gap by −53 meV at 0 K and −60 meV at 300 K, with a slope of −0.063 meV/K.", "Halving that mesh moves the shifts at 0 and 300 K by 23 and 14 meV, and the slope by 0.06 meV/K.", "A hole couples so strongly that it may well trap itself, which this theory leaves out.", "In VASP's runs for the vibrations, the gap between the wave vectors of the ground state's edges is 3.63 eV before any shift."]}, "run_times": {"this_property": ["Our DFT code, r²SCAN single point, 8 runs (11 atoms): from 4 s (80 k-points) to 28 s (288 k-points) on 4 vCPUs, summing to 2.2 min.", "Our DFT code, r²SCAN DFPT permittivity and Born charges with their ground state (11 atoms, 80 k-points, 128-point k-mesh for the field's response in a reduced basis): 43 s on 16 vCPUs (AMD EPYC).", "The learned potential PET-OMAD, relaxation, and quasi-harmonic phonons in supercells (11-atom unit cell): 2.3 min on 4 vCPUs (AMD EPYC).", "Our DFT code, r²SCAN single point with band energies, 10 runs (11 atoms, 80 k-points): from 7 s (bands at 12 k-points) to 20 s (bands at 67 k-points) on 4 vCPUs, summing to 1.8 min.", "The learned potential PET-MAD, relaxation, and quasi-harmonic phonons in supercells (11-atom unit cell): 2.7 min on 4 vCPUs (Intel Xeon)."]}}